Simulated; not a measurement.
{"formula": "Ca3Cu4Al2", "space_group": "C2/m", "property": "surface energy and work function", "of": {"face": "(0 1 0)", "termination": "Ca3Cu4Al2, with Ca3Cu4Al2 at 2.13 Å beneath it as cut"}, "method": {"name": "r²SCAN on a slab", "program": "dft", "known_error": "In our r²SCAN tests, work functions were 0.2 eV too low on average and up to 0.7 (37 faces of 16 crystals), and five elements' mean surface energies within 21% of measurement; compounds' are untested."}, "notes": ["The surface stress is rough: in our test on one face of a metal, it went from 0.8 to 1.9 N/m with the mesh and the thickness.", "The slab is bare and stoichiometric. A learned potential (PET-OMat) chose its cut and starting positions, from which r²SCAN relaxed it. A reconstruction may have been missed, and no other thickness was tried."], "values": {"surface_energy_J_per_m2": 1.17, "work_function_eV": 3.45, "tensile_surface_stress_averaged_over_directions_N_per_m": 0.4, "outer_atoms_move_out_from_slab_middle_A": {"Ca": {"least": -0.09, "greatest": 0.1}, "Al": -0.08, "Cu": -0.18}}, "structure": {"cell": {"a": 10.531, "b": 4.254, "c": 8.285, "beta": 101.15}, "sites": [["Ca", "2a", 0, 0, 0], ["Ca", "4i", 0.3753, 0, 0.6173], ["Cu", "4i", 0.0852, 0, 0.6382], ["Cu", "4i", 0.2529, 0, 0.9168], ["Al", "4i", 0.3233, 0, 0.2173]], "relaxed_in": "r²SCAN", "starting_structure": "a calculated one from the Alexandria database", "slab": {"atoms": 45, "thickness_A": 10.6, "surface_cell": {"a": 8.29, "b": 10.53, "gamma": 78.9}}}, "ground_state": {"method": "r²SCAN", "program": "dft", "energy_above_hull_meV_per_atom": 0, "magnetic_order": "none"}, "notes_on_the_results": {"notes": ["The cut breaks 14.0 Ca–Cu (3.05 to 3.33 Å), 9.3 Ca–Al (3.45 to 3.54 Å), 9.3 Cu–Al (2.46 to 2.54 Å), 7.0 Ca–Ca (3.64 to 3.83 Å) and 2.3 Cu–Cu (2.54 Å) bonds per nm², for the two new faces together."]}, "run_times": {"this_property": ["The learned potential PET-OMat, first guess at the structure, which DFT may not use (9 atoms): 8 s on 4 vCPUs (AMD EPYC).", "The learned potential PET-OMat, screening and relaxations of candidate slabs, 3 runs (at most 112 atoms): from 25 s (1 face) to 2.9 min (15 faces) on 16 vCPUs (AMD EPYC), summing to 3.8 min.", "r²SCAN relaxation in a fixed cell, 4 runs (cell with vacuum, 4 steps): from 40 s (18 atoms, 81 k-points) to 82 s (54 atoms, 27 k-points) on 16 vCPUs, summing to 3.8 min.", "r²SCAN single point, 8 runs: from 18 s (9 atoms, 1,352 k-points) to 1.9 min (18 atoms, 728 k-points) on 16 vCPUs, summing to 9.1 min.", "Together these used 4.5 vCPU-hours.", "These runs were for 4 cuts of its faces together."]}}